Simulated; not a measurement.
{"formula": "InAlCrF6", "space_group": "C2", "property": "surface energy and band edges", "of": {"face": "(1 0 -1)", "termination": "3 F, with InAlCr at 0.25 Å beneath it as cut"}, "method": {"name": "r²SCAN+U (U = 1 eV on Cr) on a slab", "program": "dft"}, "notes": ["The cut breaks 5.6 In–F (2.58 to 2.89 Å), 2.8 Al–F (1.83 Å) and 2.8 Cr–F (2.37 Å) bonds per nm², for the two new faces together.", "The slab is bare and stoichiometric. A learned potential (PET-OMat) chose its cut and starting positions, from which r²SCAN+U relaxed it.", "The remaining notes are on the crystal's structure and ground state.", "In our tests on five chlorides and bromides, the gap in r²SCAN with a U was up to 1.5 eV too narrow. We have tested no fluoride, whose gap may be several eV too narrow.", "r²SCAN+U can choose the wrong magnetic order, or give one to a crystal that really has none."], "caution": "Some of these results are doubtful; see the notes after them.", "values": {"surface_energy_J_per_m2": null, "ionisation_energy_eV": null, "electron_affinity_eV": null}, "structure": {"cell": {"a": 5.537, "b": 8.86, "c": 5.88, "beta": 91.19}, "sites": [["In", "2a", 0, 0, 0], ["Al", "2b", 0, 0.3226, 0.5], ["Cr", "2b", 0, 0.6607, 0.5], ["F", "4c", 0.1165, 0.4801, 0.6758], ["F", "4c", 0.1304, 0.189, 0.6928], ["F", "4c", 0.2144, 0.816, 0.6516]], "relaxed_in": "r²SCAN+U (U = 1 eV on Cr)", "starting_structure": "a calculated one from the Alexandria database", "slab": {"atoms": 54, "thickness_A": 12.2, "surface_cell": {"a": 7.99, "b": 8.86, "gamma": 90.0}}}, "ground_state": {"method": "r²SCAN+U", "program": "dft", "energy_above_hull_meV_per_atom": 105, "magnetic_order": "ferromagnetic", "kind_of_order_is_decided_in_this_method": false}, "notes_on_the_results": {"notes": ["More than 3.5 Å below the face, neighbouring atoms move 0.6 Å against each other as the slab relaxes, so it may no longer be a piece of this crystal. So its figures are unreliable, and none is given as a value.", "In the slab, the orbitals that have a U started from the crystal's own filling. The free atoms were slightly shaken. Some or all of the outer Cr ions ended in another filling than the crystal's. The outer ions' other fillings weren't searched, and one may lie lower.", "The remaining notes are on the crystal's structure and ground state.", "The magnetic order is undecided, since the lowest states are too close to rank with confidence.", "The gap depends on the order: in r²SCAN+U and on the same k-points, another state, with opposed spins and no net moment, has a gap that is 0.07 eV wider."], "on_the_method": {"known_error": "None applies, since it gives no value."}}, "run_times": {"this_property": ["The learned potential PET-OMat, first guess at the structure, which DFT may not use (9 atoms): 8 s on 4 vCPUs (Intel Xeon).", "The learned potential PET-OMat, screening and relaxations of candidate slabs, 5 runs (at most 96 atoms): from 74 s (1 face) to 6.4 min (14 faces) on 16 vCPUs (AMD EPYC), summing to 13 min.", "r²SCAN+U relaxation in a fixed cell, 4 runs (spin-polarised): from 18 s (9 atoms, 108 k-points, 5 steps) to 2.3 min (54 atoms, 6 k-points, cell with vacuum, 14 steps) on 16 vCPUs (AMD EPYC), summing to 3.9 min.", "r²SCAN+U single point, 20 runs (spin-polarised): from 17 s (18 atoms, 60 k-points) to 14 min (90 atoms, 44 k-points, cell with vacuum) on 16 vCPUs, summing to 69 min.", "r²SCAN+U single point, 4 runs (9 atoms, spin-polarised): from 22 s (108 k-points) to 25 s (84 k-points) on 4 vCPUs (Intel Xeon), summing to 96 s.", "r²SCAN+U single point with band energies (9 atoms, 48 k-points, bands at 1 k-point, spin-polarised): 9 s on 4 vCPUs (AMD EPYC).", "HSE06 single point with band energies (9 atoms, 48 k-points, bands at 2 k-points, spin-polarised): 36 s on 16 vCPUs (Intel Xeon).", "Together these used 23 vCPU-hours.", "These runs were for 7 cuts of its faces together."]}}